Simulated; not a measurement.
{"formula": "KPuS2", "space_group": "R-3m", "property": "refractive index and optical absorption", "method": {"name": "r²SCAN+rVV10 by independent particles, moved to HSE06's gap, without excitons, local fields, phonons or spin–orbit coupling", "program": "dft", "known_error": "We have no test on magnets, and in our tests on 54 other crystals with direct gaps over 1.2 eV, it missed the refractive index measured below the gap by 3% on average."}, "notes": ["Spin–orbit coupling, which is left out, splits a partly filled f shell, and may change the gap and this spectrum markedly.", "The onsets share the error of HSE06's gap. We have no test on such magnets, and in our tests on four magnetic dioxides of actinides HSE06 missed the measured gap by 0.3 eV on average.", "Coordinates of k are in the reciprocal axes of the conventional cell.", "The remaining notes are on the crystal's structure and ground state.", "A partly filled 5f shell has several states in r²SCAN, and a calculation can end in one that is up to 0.1 eV per atom above the lowest, with another gap and another ranking of the magnetic orders.", "r²SCAN puts the filled 5f levels of plutonium too high and the empty ones too low, so the real gap may be much wider than r²SCAN's.", "r²SCAN+rVV10 can choose the wrong magnetic order, or give one to a crystal that really has none."], "caution": "Some of these results are doubtful; see the notes after them.", "structure": {"cell": {"a": 4.143, "c": 21.653}, "sites": [["K", "3a", 0, 0, 0], ["Pu", "3b", 0, 0, 0.5], ["S", "6c", 0, 0, 0.2354]], "relaxed_in": "r²SCAN+rVV10", "starting_structure": "a calculated one from the Alexandria database"}, "values": {"refractive_index_at_long_wavelengths": 2.24, "electronic_permittivity": 5.03, "refractive_index_at_589_nm": 2.47, "refractive_index_at_589_nm_by_polarisation": {"across c": 2.62, "along c": 2.14}, "birefringence_at_long_wavelengths": 0.3, "birefringence_at_589_nm": 0.534, "abbe_number": null, "onset_of_direct_absorption_at_1_per_μm_eV": 2.32, "onset_above_band_gap_eV": 0.65, "onset_of_direct_absorption_at_10_per_μm_eV": 2.56, "direct_absorption_at_589_nm_per_μm": 0, "efficiency_of_an_ideal_solar_cell_0.5_μm_thick_by_direct_absorption_percent": 10.6}, "ground_state": {"method": "r²SCAN+rVV10", "program": "dft", "energy_above_hull_meV_per_atom": 0, "magnetic_order": "ferromagnetic", "kind_of_order_is_decided_in_this_method": false}, "notes_on_the_results": {"notes": ["Every transition is moved up by 1.54 eV, which makes the least direct gap 2.32 eV, as in HSE06. The band gap in HSE06 is 1.67 eV, and without phonons nothing is absorbed between the two.", "The transition across r²SCAN+rVV10's least direct gap, at the zone-boundary point k = (0.5, 0, 0.5), is forbidden or nearly so: its Kane energy 2|p|²/m is under 0.01 eV. No transition at that point up to 3.0 eV higher has a mean Kane energy of 1 eV.", "Some polarisation reaches 1 per μm at 2.32 eV, and at 2.45 eV all of them do, a spread of 0.13 eV. By axis, it is first reached at 2.32 eV across c and 2.43 eV along c.", "Up to 9 eV, the mean ε₂, smoothed by 0.1 eV, has 5 peaks, of which the lowest in energy and the most prominent are 2.5 at 2.7 eV, 2.9 at 3.9 eV, 4.9 at 6.1 eV and 5.1 at 6.8 eV.", "The mean index rises by 0.3799 from 656 to 486 nm, for an Abbe number of 3.9, which doesn't count, since the crystal absorbs at or near those wavelengths.", "Sunlight (AM1.5G) offers 23.4 mA/cm² above the band gap of 1.67 eV, of which a film 500 nm thick on a mirror, with no reflection at its front, absorbs 8.6 by direct transitions. With only the radiative loss of a perfect absorber with that gap, a film's efficiency would be 10.6%. With so indirect a gap a real film also absorbs with a phonon's help, as silicon does, and could be far more efficient. That is as uncertain as the absorption near the edge.", "The shift exceeds the gap that it corrects, so the strength of the absorption near the edge is uncertain. Where that absorption is strong, the index is uncertain too, even at long wavelengths. In a magnet one shift for all transitions is crude, and those within an ion's own shell, which colour many such crystals, are missing. Its magnetic order, with its orbitals, has less symmetry than the given structure, and so adds to any difference between polarisations. Domains, or warmth, would average that part out. With Pu, spin–orbit coupling could lower the edge by anything from almost nothing to about 1.2 eV, and no value from this spectrum is corrected for that. If p, d or f levels of Pu form a band edge, spin–orbit coupling mixes them, which can brighten a weak or forbidden transition, though not one that parity forbids, and can shrink the spread between polarisations. r²SCAN+rVV10 misplaces the f levels of Pu, so the transitions from or to them are unreliable.", "The order of its spins splits polarisations that the given structure makes alike, so the spread of the onsets is unsure, and the birefringence may owe something to that order.", "The remaining notes are on the crystal's structure and ground state.", "The ground state's moments on plutonium are the spins alone, without the orbital moments that spin–orbit coupling brings. The real moments on plutonium, and their order, may be quite different, or they may vanish.", "The magnetic order is undecided, since an order that lay near or below parallel spins in rougher runs has no final run on this structure.", "The gap depends on the magnetic order: on the k-points of the final runs in r²SCAN+rVV10, an order with opposed spins at +7.2 meV per Pu has a gap about 0.6 eV wider than the given order's.", "A distortion to a lower symmetry strains the crystal by up to 0.7%, which is averaged out in the structure that is given."]}, "run_times": {"this_property": ["HSE06 single point with band energies, 2 runs (4 atoms, 64 k-points, bands at 7 k-points, spin-polarised): 1.8 to 8.9 min each on 16 vCPUs (AMD EPYC).", "PBEsol+U single point, 2 runs (4 atoms, 24 k-points, spin-polarised): 7 to 11 s each on 4 vCPUs (AMD EPYC).", "PBEsol+U search for the lowest filling of the orbitals (4 atoms, 24 k-points, spin-polarised, light settings): 37 s on 4 vCPUs (AMD EPYC).", "r²SCAN+rVV10 single point with independent-particle optics, 2 runs (4 atoms, 405 k-points, spin-polarised): 53 s (1 k-point for the optics, 19 empty bands) and 2.7 min (32 empty bands, k·p interpolation between the k-points) on 4 vCPUs (AMD EPYC).", "Together these used 3.2 vCPU-hours."]}}